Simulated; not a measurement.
{"step": "Ti(N(CH3)2)2(C2H5)Cl* → Ti(N(CH3)2)2Cl* + C2H5*", "face": "Al₃Ti(110)", "about": "Part of a network of reactions for the thermal atomic layer deposition of Al3Ti on itself. The slab was cut from the crystal at rev-vdW-DF2's lattice (a = 3.833, c = 8.610 Å), and is 8.1 Å thick, with its lowest 57% of atoms held and Al outermost. In rev-vdW-DF2 it had the lowest surface energy of 23 endings of 9 low-index faces that aren't polar, each in its smallest cell, at chemical potentials midway between those of the film's equilibria with its two neighbouring solids. In rev-vdW-DF2's tests of this slab with Cl, CO and an adatom, a finer k-mesh than the energies' moved an energy of adsorption by up to 0.03 eV (1.9%), a wider cell (where the site was the same) by 0.007 eV (0.5%), and more held layers by 0.07 eV (4.5%), where the percentages are of those energies' mean size.", "method": "Plane-wave PAW DFT in our DFT code. rev-vdW-DF2 made the structures and vibrations, from starts that learned potentials proposed, and r²SCAN+rVV10, optB88-vdW and RPBE are single points on those structures. optB88-vdW is close kin to rev-vdW-DF2, so their agreement shows little, and RPBE has no dispersion, so it binds large fragments too weakly. A star marks what is adsorbed. Each fragment is alone in its cell on a clean face, where a film that grows is crowded and rough. Energies are electronic, with no zero-point energy unless they say so. The slab is Al88Ti24, with its lowest 64 atoms held, in a cell of 1.87 nm² by 25 Å, with a dipole correction. Its k-mesh is 2×2 shifted for structures and 2×2 shifted for energies, which are extrapolated from a Gaussian smearing of 0.2 eV. Each energy had a search for lower electronic states. rev-vdW-DF2's also tested for a magnet, and the other methods have spin only where it found one. Wavenumbers are with the slab held still, so by the reduced mass the stretch of a bond to one of its atoms is too low, by up to about half where that atom is much the lighter. Reactants and products are each at their lowest found, and apart, from runs that aren't among those timed here. Atoms count as bonded within 1.22 times the sum of their covalent radii plus 0.1 Å, and hollows of different stacking aren't told apart.", "search": "The learned potential PET-MAD began 18 scans and 40 guesses with the bonds half made, and refined the lowest, which it also tried at 24 other places. Another learned potential climbed from 32 copies of the lowest tops. DFT tried 4 of the lowest paths, and a lower one may exist. Moves between sites and conformers are taken to be faster than the step. One calculator jumped between all these structures, which is the likely cause of any warning on its trajectory's energy.", "known_errors": ["Against 15 barriers of small molecules on Ru, Rh, Ir and NiAl, derived from measurements (three are those of functionals that match molecular beams, one of them RPBE), the mean absolute error was 0.41 eV (46% of the mean size) in rev-vdW-DF2, 0.50 (55%) in r²SCAN+rVV10, 0.35 (39%) in optB88-vdW and 0.16 (18%) in RPBE. On average rev-vdW-DF2 put the 7 from the gas 0.56 eV (77%) too low, the 5 splittings on the surface 0.29 eV (31%) too low and the 3 recombinations 0.28 eV (22%) too high. In rev-vdW-DF2, 29 differences between them of over 0.2 eV (0.87 on average) were 58% off, and 86% had the right sign. So rev-vdW-DF2 missed our pass mark (0.2 eV and 25%, with differences under 50% off and 85% right in sign). RPBE met it. Trends between faces are barely tested. No measured case had a halogen, a precursor or a large ligand, or was on Mo or a silicide.", "In all 26 whole reactions that were checked against tabulated enthalpies (of metal halides, carbonyls and RuO₄), all four methods put the way from the gaseous precursor to the film too far uphill, by a mean 1.6 to 1.9 eV a molecule (47% to 57% of the mean size). Their spread doesn't show this error, and how it's shared among the steps is unknown.", "A random 162 steps were searched again on PET-MAD alone, about three times as hard and from another seed. In rev-vdW-DF2 its top was over 0.1 eV lower (about 14% of a typical barrier) in 24, and that much higher in 11. Only 10 of the lower ones were converged saddles that lead to the products, and those were at most 0.5 eV lower.", "As a test of the program alone, VASP made r²SCAN+rVV10 single points on the same structures for 1099 steps of smaller fragments without spin. Its barriers differed from our DFT code's by a mean 0.004 eV (0.6% of their mean size), and by at most 0.03."], "outcome": "The top is a saddle that was converged on DFT's forces, with a negative curvature along its mode. DFT relaxations from its two sides gave the structures before and after it. Those could stop at 0.05 eV/Å, so either may be a shelf and no true minimum.", "top_above_the_reactants_eV": {"r²SCAN+rVV10": 0.66, "optB88-vdW": 0.64, "RPBE": 0.4}, "reaction_energy_eV": {"rev-vdW-DF2": -0.2, "r²SCAN+rVV10": -0.11, "optB88-vdW": -0.25, "RPBE": -0.72, "range": "0.61 eV, 191% of their mean size (0.14 eV without RPBE)", "signs": "agree"}, "rates": {"about": "By transition-state theory, at kT/h over the highest in free energy of the top and the two sides, with no tunnelling, diffusion or count of equivalent paths. Where two fragments meet, a constant is per site, and is to be multiplied by both coverages. The adsorbate's atoms vibrate harmonically on a rigid slab, with imaginary modes and those under 50 cm⁻¹ raised to that, which understates the entropy of what is loosely bound.", "°C": [200, 300, 400], "forward": {"rev-vdW-DF2_zero_point_change_to_the_top_eV": -0.06, "rev-vdW-DF2_prefactor_over_the_top_at_300_°C_per_s": "2.4e+13", "log10_rate_constant_per_s": {"rev-vdW-DF2": [6.7, 7.9, 8.8], "r²SCAN+rVV10": [6.9, 8.1, 9.0], "optB88-vdW": [7.1, 8.3, 9.1], "RPBE": [9.7, 10.4, 10.9], "range": [3.0, 2.5, 2.1], "range_without_RPBE": [0.4, 0.4, 0.3]}}, "backward": {"rev-vdW-DF2_zero_point_change_to_the_top_eV": 0.01, "rev-vdW-DF2_prefactor_over_the_top_at_300_°C_per_s": "1.5e+11", "log10_rate_constant_per_s": {"rev-vdW-DF2": [1.7, 3.3, 4.5], "r²SCAN+rVV10": [2.9, 4.3, 5.3], "optB88-vdW": [1.6, 3.3, 4.4], "RPBE": [-0.8, 1.2, 2.7], "range": [3.7, 3.1, 2.6], "range_without_RPBE": [1.3, 1.0, 0.9]}}}, "in_rev-vdW-DF2": {"apart": {"Ti(N(CH3)2)2(C2H5)Cl*": "Ti to 4 Al and 1 Ti; C to 1 Al; N to 1 Al (×2); Cl to 1 Al", "Ti(N(CH3)2)2Cl*": "Ti to 4 Al and 1 Ti; N to 1 Al (×2)", "C2H5*": "C to 1 Al"}, "along_the_path": {"before": {"eV_against_the_top_on_the_structures_mesh": -0.34, "parting_Ti1–C2_Å": 2.13, "bonded": "Ti to 2 Al and 1 Ti; N to 1 Al (×2)"}, "top": {"eV_against_the_top_on_the_structures_mesh": 0.0, "parting_Ti1–C2_Å": 2.69, "bonded": "Ti to 3 Al and 1 Ti; C to 1 Al; N to 1 Al (×2)"}, "after": {"eV_against_the_top_on_the_structures_mesh": -0.89, "parting_Ti1–C2_Å": 5.17, "bonded": "Ti to 4 Al and 1 Ti; C to 1 Al; N to 1 Al (×2)"}}, "at_the_top": {"bonds_to_the_slab_Å": {"Ti1–Al(s)": [2.9, 3.0, 3.03], "Ti1–Ti(s)": [3.12], "C2–Al(s)": [2.08], "N13–Al(s)": [1.97], "N22–Al(s)": [1.98]}, "own_bonds_Å": {"Ti1–H3": 2.11, "C2–C5": 1.54, "Ti1–N13": 2.18, "C9–N13": 1.48, "N13–C14": 1.48, "Ti1–N22": 2.12, "C18–N22": 1.48, "N22–C23": 1.47, "Ti1–Cl27": 2.37}, "bader_charge_e": -1.33, "bader_charges_e": {"Ti1": 1.51, "C2": -0.69, "C5": 0.03, "C9": 0.28, "N13": -1.36, "C14": 0.29, "C18": 0.29, "N22": -1.35, "C23": 0.28, "Cl27": -0.62}, "work_function_eV": {"clean": 4.31, "with_it": 4.2}, "d_band_centre_of_the_bonded_atoms_when_clean_eV": 1.23, "moment_of_the_cell_μB": 0.41, "largest_move_of_a_slab_atom_Å": 0.26, "wavenumbers_cm-1": "74i 61 66 76 86 112 130 136 140 153 156 182 199 210 219 233 242 254 261 271 275 290 299 322 335 386 439 453 482 490 495 875 886 888 951 970 1007 1014 1061 1063 1074 1089 1115 1119 1175 1189 1201 1218 1350 1355 1371 1374 1399 1402 1408 1416 1425 1426 1430 1434 1442 1446 1449 1456 2760 2846 2878 2880 2893 2896 2915 2935 2946 2955 2961 2966 2984 2989 3001 3010 3020", "structure_Å": "Ti1 0.00 0.00 1.85; C2 -2.64 0.45 2.08; H3 -1.77 0.74 2.72; H4 -2.93 1.45 1.70; C5 -3.71 -0.05 3.07; H6 -4.64 -0.32 2.54; H7 -3.95 0.71 3.82; H8 -3.37 -0.95 3.62; C9 1.86 2.24 2.76; H10 2.79 2.82 2.60; H11 1.02 2.83 2.35; H12 1.68 2.13 3.84; N13 1.96 0.92 2.11; C14 2.98 0.15 2.86; H15 2.63 -0.04 3.89; H16 3.93 0.72 2.90; H17 3.19 -0.81 2.37; C18 -1.39 -2.64 2.79; H19 -1.36 -3.75 2.76; H20 -1.40 -2.31 3.84; H21 -2.31 -2.32 2.30; N22 -0.20 -2.10 2.09; C23 1.00 -2.67 2.73; H24 0.95 -3.77 2.71; H25 1.06 -2.34 3.78; H26 1.91 -2.36 2.20; Cl27 -0.11 0.18 4.21; Ti(s) -0.16 0.25 -1.25; Al(s) 2.24 1.05 0.17; Al(s) -2.51 -0.45 0.21; Al(s) -0.37 -2.31 0.13"}}, "notes": ["Whatever has over nine atoms other than H is in a wider cell than the rest. Each energy is taken against its own cell's clean slab."], "doubts": ["Some of these results are doubtful; see the notes after them."], "notes_on_the_results": {"doubts": ["The top has a moment in r²SCAN+rVV10 that differs from rev-vdW-DF2's by over 2 μB, so that energy may include the slab's own magnetism."]}, "run_times": ["a search for a fragment's poses with the learned potential PET-MAD (139 atoms): 997 s on 16 vCPUs (AMD EPYC).", "a search for a step's saddles with the learned potential PET-MAD (139 atoms): 1,697 s on 16 vCPUs (Intel Xeon).", "rev-vdW-DF2 search for a saddle and its ends in our DFT code, with the learned potential PET-MAD choosing the steps, 2 runs (139 atoms): 1,401 to 4,433 s each on 16 vCPUs (AMD EPYC, Intel Xeon).", "rev-vdW-DF2 relaxation of a slab in our DFT code (112 atoms): 39 s on 16 vCPUs (AMD EPYC).", "rev-vdW-DF2 single point on a slab in our DFT code, with a search for lower electronic states, 3 runs (112 to 139 atoms): 31 to 257 s each on 16 vCPUs (AMD EPYC).", "r²SCAN+rVV10 single point on a slab in our DFT code, with a search for lower electronic states, 2 runs (112 to 139 atoms): 267 to 2,984 s each on 16 vCPUs (Intel Xeon).", "optB88-vdW single point on a slab in our DFT code, with a search for lower electronic states, 2 runs (112 to 139 atoms): 34 to 186 s each on 16 vCPUs (AMD EPYC).", "RPBE single point on a slab in our DFT code, with a search for lower electronic states, 2 runs (112 to 139 atoms): 22 to 191 s each on 16 vCPUs (AMD EPYC).", "searches for saddles and their ends with a learned potential, and not DFT (139 atoms): 31 s on one shared H100.", "rev-vdW-DF2 force constants of an adsorbate by finite differences in our DFT code, 5 runs (139 atoms): 861 to 3,081 s each on 16 vCPUs (AMD EPYC, Intel Xeon)."]}